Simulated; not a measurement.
{"formula": "KZn3(CO3)4", "space_group": "R32", "property": "magnetic ground state among collinear orders", "method": {"name": "r²SCAN", "program": "dft", "known_error": "On oxides and halides that come out as metals without a U in our tests, it told rightly whether a magnet has a net moment or is an antiferromagnet in 25 of 44, and gave moments to 32 of 38 that have no magnetic order. Its competing phases and elements may have used any of our builds. Put on one zero, their energies agreed within 0.13 meV per atom in nine of ten, but about one magnetic run in fifty ended in another state."}, "notes": ["The moments are spins alone, and a site's is that within a sphere whose radius is about 0.4 of its atom's shortest bond.", "A label such as O1 counts that element's sites, in the structure's order.", "Without a U, r²SCAN can turn an insulating oxide or halide with moments into a metal.", "r²SCAN can give a metal moments that are too large, or that the real one lacks, and can choose the wrong order."], "caution": "Some of these results are doubtful; see the notes after them.", "values": {"magnetic_order": "ferromagnetic", "kind_of_order_is_decided_in_this_method": false, "net_moment_μB_per_formula_unit": 1.0, "magnetisation_T": 0.054, "site_moments_μB": {"O1": 0.05, "O2": 0.05, "O3": 0.05}, "spin_polarisation_at_fermi_level_percent": -98, "whole_band_gap_of_the_insulating_spin_eV": 5.19, "list_of_orders": [{"order": "parallel spins", "energy_meV_per_magnetic_atom": 0}, {"order": "no moments", "energy_meV_per_magnetic_atom": 3.5}]}, "structure": {"cell": {"a": 9.552, "c": 8.119}, "sites": [["K", "3a", 0, 0, 0], ["Zn", "9d", 0.5425, 0, 0], ["C", "3b", 0, 0, 0.5], ["C", "9e", 0.4567, 0, 0.5], ["O", "9e", 0.5933, 0, 0.5], ["O", "9e", 0.8656, 0, 0.5], ["O", "18f", 0.0042, 0.2074, 0.2041]], "relaxed_in": "r²SCAN", "starting_structure": "a calculated one from the Alexandria database"}, "ground_state": {"method": "r²SCAN", "program": "dft", "energy_above_hull_meV_per_atom": 62}, "notes_on_the_results": {"notes": ["By their coarse meshes of k-points, the list's energies can be several meV off.", "The polarisation is averaged over about 0.1 eV, and is negative since it favours the minority spin.", "The magnetic order is undecided, since the lowest states are too close to rank with confidence. One of them has no moments, and the values are for another.", "No state is clearly lower than this one, of those found from seven collinear starts. The list's distances and energies, per O, are from rougher runs with fewer k-points, on the structure relaxed from parallel spins. With the full k-points, and relaxed only where that promised a gain, the best other state lies 3.2 meV per O higher. One rougher run, whose opposed spins are slight within the atomic spheres, ended 2.5 meV per O above parallel spins, and isn't counted among the other states.", "The ground state's Fermi level lies about 0.2 eV below a gap of about 4.8 eV, with 1 hole between them for every 20 atoms. A functional without exact exchange, or a high symmetry, can spread out a carrier that the real crystal traps. It is a half-metal, with its gap in the majority spin."]}}